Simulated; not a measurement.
{"formula": "MgZnO2", "space_group": "R-3m", "property": "point defect", "of": {"defect": "Li on Zn's site"}, "method": {"name": "HSE06 supercell at one k-point, with the atoms held where r²SCAN left them after a search in PBEsol, and corrected for its size", "program": "VASP 6.6.1, with our DFT code for the band gap and the permittivities, and pydefect 0.10.1 for the correction", "known_error": "Only two deep acceptors' levels were checked, which were 0.06 and 0.13 eV deeper than measured; it binds localised holes less deeply than our study in r²SCAN, by up to 2 eV in the widest gaps."}, "notes": ["Charges from +1 to −1 were calculated, in a supercell of 80 atoms whose images lie 9.9 Å apart. There, at one mean-value k-point, away from Γ, VASP relaxed nine defect structures with PBEsol, and then, with r²SCAN, the best at each charge that the defect held. A relaxation stops, often at its first step in the second functional, once it is predicted to gain under 4 meV more in the first or 8 meV in the second, and that gain is counted. One that runs out of steps may have up to 50 meV left. The size correction (after Kumagai and Oba) uses a static permittivity of 14.0 to 16.5 by axis.", "Only the nearest neighbours are listed, so longer bonds may be left out.", "The remaining notes are on the crystal's structure and ground state.", "The gap in r²SCAN is typically 20 to 30% too narrow, by our tests."], "caution": "Some of these results are doubtful; see the notes after them.", "values": {"host_band_gap_eV": 4.47, "stable_charges": [0, -1], "further_charges_may_be_stable": true, "transition_levels": [{"charges": "0/-1", "above_valence_band_eV": null, "below_conduction_band_eV": null}]}, "structure": {"cell": {"a": 3.001, "c": 14.626}, "sites": [["Mg", "3a", 0, 0, 0], ["Zn", "3b", 0, 0, 0.5], ["O", "6c", 0, 0, 0.2523]], "relaxed_in": "r²SCAN", "starting_structure": "a calculated one from the Alexandria database"}, "ground_state": {"method": "r²SCAN", "program": "our DFT code", "energy_above_hull_meV_per_atom": 50, "magnetic_order": "none"}, "notes_on_the_results": {"notes": ["VASP then ran HSE06 on two of the defect's structures and on the perfect cell, with the atoms held. Those are the states that were stable in r²SCAN or might become so, and the hybrid hasn't tested any other charge. The valence-band top is the perfect cell's highest level, moved by r²SCAN's step from its k-point to the true top, and the gap of 4.5 eV is HSE06's by our DFT code.", "As the Fermi level rises through the gap, the defect's charge goes from 0 to −1. (0/−1) isn't settled: at a charge of 0, the study in r²SCAN, with self-interaction taken out, traps its hole, and the hybrid binds it less than that study does, and by under 0.6 eV if at all, on a structure from that study. It isn't known whether the defect can turn positive.", "Counting from the valence-band top, the study from r²SCAN's energies, in the same gap, has (0/−1) at 0.78 eV. That study's energy at a charge of 0 isn't plain r²SCAN's, whose self-interaction tends to spread a carrier. The trapped hole's energy is taken from its orbital, as calculated in the same structure without that carrier.", "At a charge of −1, it has 6 O at 2.18 Å, where Zn had 6 O at 2.14 Å.", "With self-interaction taken out, the study in r²SCAN traps a hole 0.78 eV from the valence-band top, at a charge of 0. Methods can differ by half an eV or more on such a carrier, even on one structure.", "These further numbers aren't settled. A state at a charge of 0 isn't counted, since a carrier is bound less than in r²SCAN with its self-interaction taken out. If it is counted, then by HSE06's own states, at 0 and −1, (0/−1) lies 0.19 eV above the valence-band top. The energy of so spread a hole depends on the cell. At its one k-point, the perfect crystal's highest filled level lies 0.07 eV below the valence-band top, and the hole gains up to 0.17 eV by exchange with itself.", "No starting structure put a second hole into the first one's distortion, so a state with two may lie lower than any here, which would deepen its level or add one.", "HSE06 often makes so wide a gap too narrow, by a few tenths of an eV or, in the widest, by over 2 eV, so levels may lie further from one edge or both than is given, and one just inside the true gap may be missed."]}, "run_times": {"this_property": ["Our DFT code, r²SCAN single point (4 atoms, 256 k-points): 5 s on 4 vCPUs (AMD EPYC).", "Our DFT code, HSE06 single point with band energies (4 atoms, 196 k-points, bands at 2 k-points): 9 s on 16 vCPUs (AMD EPYC).", "Our DFT code, r²SCAN single point with band energies (4 atoms, 500 k-points, bands at 4 k-points): 3 s on 4 vCPUs (AMD EPYC).", "Our DFT code, r²SCAN DFPT Γ-point phonons, permittivity and Born charges with their ground state (4 atoms, 256 k-points, further k-points of its own for the field's response): 10 s on 4 vCPUs (AMD EPYC).", "pydefect, finite-size charge corrections, 13 runs: 2 to 3 s each on 4 vCPUs (Intel Xeon), summing to 27 s.", "Its runs, timed or not, include those on the perfect crystal, and the semilocal search for the defect's structures."]}}